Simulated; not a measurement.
{"formula": "Ba(AsF6)2", "space_group": "P1", "property": "lattice thermal conductivity", "of": {"temperature_K": 600}, "method": {"name": "the phonons' Boltzmann equation with three-phonon, four-phonon and isotope scattering, and wave-like tunnelling between branches, on forces from r²SCAN+rVV10", "program": "The DFT code, phono3py 4.13 and FourPhonon 1.3, with our own scripts for the force constants", "known_error": "In our tests near 300 K, some in PBEsol, crystals that were too anharmonic for this method or had imaginary modes came out at 0.3 to 4 times the measured value."}, "notes": ["The crystal is taken as perfectly ordered, and any mixing of its elements on one kind of site, as in a solid solution, would usually lower the conductivity, and greatly if their masses differ widely.", "An element's sites are numbered in the order in which the structure lists them.", "Wavevectors q are in the reciprocal axes of the conventional cell.", "The remaining notes are on the crystal's structure and ground state.", "The gap of a halide in r²SCAN+rVV10 is typically 25 to 35% too narrow, by our tests."], "caution": "Some of these results are doubtful; see the notes after them.", "values": {"conductivity_W_per_m_K": null}, "structure": {"cell": {"a": 4.907, "b": 5.307, "c": 9.556, "alpha": 76.6, "beta": 74.54, "gamma": 62.52}, "sites": [["Ba", "1a", 0, 0, 0], ["As", "1a", 0.4859, 0.5433, 0.2646], ["As", "1a", 0.9002, 0.6747, 0.7371], ["F", "1a", 0.0508, 0.512, 0.9065], ["F", "1a", 0.1001, 0.8836, 0.7138], ["F", "1a", 0.0845, 0.7476, 0.2861], ["F", "1a", 0.2105, 0.407, 0.652], ["F", "1a", 0.4546, 0.4612, 0.0965], ["F", "1a", 0.4509, 0.2412, 0.3538], ["F", "1a", 0.5191, 0.8523, 0.1496], ["F", "1a", 0.5228, 0.6446, 0.4104], ["F", "1a", 0.5892, 0.9331, 0.8489], ["F", "1a", 0.6913, 0.4653, 0.7942], ["F", "1a", 0.7356, 0.8453, 0.5885], ["F", "1a", 0.8889, 0.3548, 0.2093]], "relaxed_in": "r²SCAN+rVV10", "starting_structure": "a guess, made by putting other elements into another crystal's structure, and relaxing or resizing it with learned potentials"}, "ground_state": {"method": "r²SCAN+rVV10", "program": "dft", "energy_above_hull_meV_per_atom": 0, "magnetic_order": "none"}, "notes_on_the_results": {"notes": ["The conductivity isn't settled, since at 600 K the calculated widths of its phonons are on average 19.8% of their frequencies, counting none as over 100%, and we trust this perturbation theory only up to 8%. Without four-phonon scattering, whose calculated rates are unsure once they are so high, the mean width would be 5.8%. The fitted force constants give no imaginary phonon.", "Much of the heat would pass by tunnelling between modes, which this method overestimates in a crystal of weakly bound layers, chains or molecules. The solution itself came to 0.56 W/(m K), as a mean over directions. That and the figures below may be far off, and count as no values. In our tests, crystals that were too anharmonic mostly came out at 0.4 to 0.9 times their measured conductivities, but CuI at 4 times. The force constants were fitted to the forces in 296 randomly displaced supercells, with Born charges found by perturbation theory with r²SCAN.", "By direction, the solution came to 0.55 W/(m K) along a, 0.57 along b and 0.53 along c, and its principal values are 0.52, 0.56 and 0.58. The lowest lies 23° from c. The lowest isn't settled, since much of it is tunnelling between modes, which this method overestimates across weakly bound layers or chains.", "The heat capacity is 2.74 MJ/(m³ K). In displacements as large as classical thermal motion's, the cubic forces are 21% of the harmonic ones. The strongest bonds set that figure, which says little of a loosely held atom. Over all the modes, most of which carry little heat, the phonons' widths are on average 19.8% of their frequencies, and would be 5.8% without four-phonon scattering. Four-phonon collisions make 43% of the scattering of those that carry the heat.", "Half of the heat is carried by phonons below 31 cm⁻¹, and nine tenths below 400, in a spectrum that reaches 781 and whose widest gap runs from 260 to 348. Half is carried by free paths of over 1.5 nm, in modes that hold 0.92% of the heat capacity. Half is carried by phonons that are faster than 1.4 km/s, and half by those that live longer than 0.94 ps. These medians follow whichever modes still carry the heat, so more scattering can raise them.", "By frequency, in steps of 50 cm⁻¹ from zero, the shares of the heat are 69, 9, 3, 0, 0, 0, 0, 9 and 5%, with 5% above 450. By branch, counted from the lowest at each wavevector, the first 6 carry 20, 25, 24, 3, 2 and 1%, and the other 39 together 24%.", "These are the 8 modes with the largest shares of the heat on this mesh of 495 wavevectors, each with its number of equivalent wavevectors, its frequency, speed and lifetime, and their joint share: branch 3 at q = (1/11, 0, 1/11), ×2, 21 cm⁻¹, 2.8 km/s, 3.2 ps, 2.8%; branch 3 at q = (1/11, 1/9, 1/11), ×2, 23 cm⁻¹, 2.8 km/s, 2.5 ps, 2.4%; branch 3 at q = (0, 0, 1/5), ×2, 20 cm⁻¹, 2.5 km/s, 3.0 ps, 2.2%; branch 3 at q = (0, 1/9, 0), ×2, 25 cm⁻¹, 3.0 km/s, 1.9 ps, 2.0%; branch 2 at q = (0, 0, 1/5), ×2, 10 cm⁻¹, 1.4 km/s, 7.8 ps, 1.8%; branch 1 at q = (0, 1/9, 0), ×2, 9 cm⁻¹, 1.5 km/s, 4.8 ps, 1.4%; branch 1 at q = (1/11, 0, −6/55), ×2, 12 cm⁻¹, 1.6 km/s, 4.3 ps, 1.3%; branch 3 at q = (0, 1/9, 1/5), ×2, 27 cm⁻¹, 2.7 km/s, 1.5 ps, 1.2%. The modes nearest Γ also stand for the longer waves that the mesh misses, so their shares, and those of the lowest frequencies, depend on the mesh. The four-phonon rates are sampled at random, so the lifetime and share of a mode that is scattered mostly that way can be far off.", "It would be 26% higher without four-phonon scattering, the same with one isotope of each element, and the same by relaxation times. Tunnelling between modes gives 79% of it, or 0.44 W/(m K), which is left out of the shares of the heat above. Our own correction for the longest sound waves, which phono3py's mesh samples poorly, gives 3% of the conductivity. In grains of 100 nm, whose walls scatter every phonon, it is 0.55 W/(m K), or 98% as much. That includes 0.44 W/(m K) of tunnelling, which was calculated again with the walls' scattering added to the modes' widths. Of the heat in those grains, tunnelling aside, half is carried below 32 cm⁻¹ and nine tenths below 401, and the lowest three branches carry 69%. Tunnelling isn't calculated again for the mean values without four-phonon scattering and with one isotope of each element, but is held at 0.44 W/(m K).", "By the fitted force constants, the lowest optical mode at Γ is 43 cm⁻¹, with 64% of its kinetic energy on F (12% on F11 and 11% on F4) and 33% on As (20% on As2 and 12% on As1); and the lowest mode of the waves that double the cell, at q = (0, 0, 1/2), is 10 cm⁻¹, with 44% of its kinetic energy on F, 29% on As (15% on As1 and 14% on As2) and 27% on Ba. Under 40 cm⁻¹ the fit can be off by tens of cm⁻¹, and can hide a weak instability. A mode can be low because its atoms are heavy, so these shares needn't show which atom is held most loosely.", "At 600 K its phonons are strongly damped. Heat then also shifts their frequencies, which is left out, and can change the value by a third or more.", "In its harmonic spectrum, by frozen waves, a mode at Γ or on the zone's boundary is too soft, beside the calculation's noise, to be sure of its frequency or that it's real."]}, "run_times": {"this_property": ["Drawing of randomly displaced supercells: 5 s on 4 vCPUs (AMD EPYC).", "r²SCAN+rVV10 single point, 254 runs: from 6 s (75 atoms, 4 k-points) to 17 s (75 atoms, 6 k-points) on 16 vCPUs, summing to 43 min.", "r²SCAN+rVV10 single point, 46 runs (45 atoms, 6 k-points): 17 to 22 s each on 4 vCPUs (AMD EPYC), summing to 15 min.", "r²SCAN DFPT permittivity and Born charges with their ground state (15 atoms, 60 k-points, further k-points of its own for the field's response): 15 s on 16 vCPUs (AMD EPYC).", "phono3py and FourPhonon, phonon Boltzmann transport with three-phonon scattering and randomly sampled four-phonon processes, after a fit of force constants to given forces (15 atoms, 495 three-phonon q-points): 23 min on 32 vCPUs (AMD EPYC).", "Together these used 25 vCPU-hours."]}}